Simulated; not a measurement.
{"formula": "La3BiO6", "space_group": "R-3", "property": "phonon spectrum", "method": {"name": "harmonic phonons by finite displacements in r²SCAN", "program": "Our DFT code for the forces and phonopy 4.13 for the interpolation, with our own scripts for the force constants and sums", "known_error": "In our tests of r²SCAN, 11 of 136 crystals with a measured structure had an imaginary mode, and in 7 crystals whose lowest mode was at 20i to 73i cm⁻¹, VASP's lay within 9 cm⁻¹ of it."}, "notes": ["The force constants are from frozen waves at 4 distinct wavevectors, on a superlattice that is at least 14 Å across.", "The LO–TO splitting is from Born charges and ε∞ found by perturbation theory in our DFT code with r²SCAN.", "The optical frequencies at Γ are without the shift of the longitudinal modes.", "The zone's boundary is listed only where a wave doubles the cell.", "The dispersion's lines are in the reciprocal axes of the conventional cell, and run from Γ up to the wave that doubles the primitive cell. A point with * is interpolated, which is least sure for the lowest branches, and can make a real mode imaginary. At ζ = 0 the longitudinal modes have their shift for that direction.", "A negative frequency is an imaginary one.", "Wavevectors q are in the reciprocal axes of the conventional cell.", "The vibrations are calculated without spin–orbit coupling, which can shift them with such heavy atoms.", "The remaining notes are on the crystal's structure and ground state.", "With spin–orbit coupling a gap in r²SCAN is usually too narrow, so it needn't be nearer the real one than the gap without."], "caution": "Some of these results are doubtful; see the notes after them.", "values": {"has_imaginary_modes": true, "most_imaginary_frequency_cm-1": -35, "most_imaginary_at": "q = (0, 1/2, 1)", "highest_frequency_cm-1": 545, "optical_frequencies_at_gamma_cm-1": [19, 19, 56, 68, 68, 70, 80, 80, 103, 106, 116, 116, 117, 126, 142, 142, 145, 145, 174, 174, 181, 192, 197, 197, 208, 208, 225, 225, 226, 240, 263, 268, 268, 279, 279, 281, 281, 286, 291, 292, 292, 296, 303, 303, 316, 327, 343, 343, 389, 389, 434, 481, 483, 483, 494, 494, 513], "highest_longitudinal_frequency_at_gamma_cm-1": 533, "frequencies_at_zone_boundary_cm-1": {"q = (0, 1/2, 1)": [-35, 52, 56, 65, 73, 75, 77, 84, 88, 93, 94, 95, 105, 108, 115, 131, 137, 140, 143, 145, 149, 154, 161, 166, 175, 177, 198, 200, 209, 223, 227, 237, 238, 253, 261, 264, 268, 275, 276, 282, 294, 301, 308, 314, 318, 323, 329, 330, 333, 342, 365, 368, 445, 468, 471, 483, 493, 502, 526, 539], "q = (1/2, 0, 1/2)": [37, 44, 50, 52, 77, 78, 82, 90, 90, 90, 98, 100, 108, 115, 118, 121, 130, 131, 134, 142, 156, 156, 177, 179, 185, 185, 193, 198, 210, 215, 222, 236, 240, 251, 258, 262, 271, 281, 283, 286, 286, 294, 299, 307, 311, 318, 327, 333, 346, 348, 368, 379, 438, 460, 478, 486, 491, 502, 524, 530], "q = (0, 0, 3/2)": [55, 55, 62, 62, 70, 73, 83, 83, 87, 91, 91, 110, 123, 123, 126, 126, 135, 152, 154, 154, 167, 167, 169, 172, 179, 179, 184, 184, 185, 187, 222, 222, 234, 241, 241, 260, 270, 270, 280, 280, 301, 312, 312, 317, 323, 325, 325, 331, 346, 346, 360, 360, 435, 445, 494, 494, 496, 496, 525, 545]}, "dispersion_cm-1": {"(ζ, 0, 0)": {"ζ = 0": [0, 0, 0, 19, 54, 56, 68, 70, 72, 80, 97, 103, 106, 116, 116, 117, 126, 142, 142, 145, 146, 174, 175, 181, 192, 197, 197, 208, 225, 225, 226, 238, 240, 263, 268, 276, 279, 281, 281, 286, 291, 292, 292, 296, 302, 303, 316, 327, 343, 343, 389, 389, 434, 472, 481, 483, 494, 494, 513, 530], "ζ = 3/4*": [43, 55, 59, 63, 71, 76, 78, 82, 85, 90, 97, 98, 106, 116, 118, 131, 134, 139, 147, 150, 153, 159, 169, 174, 181, 185, 188, 201, 205, 214, 222, 232, 238, 250, 258, 263, 266, 274, 276, 286, 294, 300, 310, 313, 315, 321, 327, 332, 340, 343, 365, 366, 434, 461, 480, 488, 495, 503, 522, 538], "ζ = 3/2": [-35, 52, 56, 65, 73, 75, 77, 84, 88, 93, 94, 95, 105, 108, 115, 131, 137, 140, 143, 145, 149, 154, 161, 166, 175, 177, 198, 200, 209, 223, 227, 237, 238, 253, 261, 264, 268, 275, 276, 282, 294, 301, 308, 314, 318, 323, 329, 330, 333, 342, 365, 368, 445, 468, 471, 483, 493, 502, 526, 539]}, "(ζ, ζ, 0)": {"ζ = 0": [0, 0, 0, 19, 54, 56, 68, 70, 72, 80, 97, 103, 106, 116, 116, 117, 126, 142, 142, 145, 146, 174, 175, 181, 192, 197, 197, 208, 225, 225, 226, 238, 240, 263, 268, 276, 279, 281, 281, 286, 291, 292, 292, 296, 302, 303, 316, 327, 343, 343, 389, 389, 434, 472, 481, 483, 494, 494, 513, 530], "ζ = 1/3*": [10, 48, 54, 60, 67, 74, 78, 84, 89, 94, 97, 99, 104, 113, 119, 121, 129, 140, 148, 151, 152, 155, 163, 173, 177, 184, 193, 196, 212, 220, 223, 233, 247, 250, 260, 263, 269, 279, 280, 283, 291, 297, 303, 310, 318, 320, 323, 328, 344, 348, 367, 371, 448, 464, 469, 482, 494, 504, 526, 536], "ζ = 1/2": [-35, 52, 56, 65, 73, 75, 77, 84, 88, 93, 94, 95, 105, 108, 115, 131, 137, 140, 143, 145, 149, 154, 161, 166, 175, 177, 198, 200, 209, 223, 227, 237, 238, 253, 261, 264, 268, 275, 276, 282, 294, 301, 308, 314, 318, 323, 329, 330, 333, 342, 365, 368, 445, 468, 471, 483, 493, 502, 526, 539]}, "(0, 0, ζ)": {"ζ = 0": [0, 0, 0, 19, 19, 56, 68, 68, 73, 80, 80, 103, 116, 116, 116, 119, 126, 142, 142, 145, 145, 174, 174, 181, 197, 197, 198, 208, 208, 225, 225, 240, 240, 268, 268, 279, 279, 281, 281, 282, 291, 292, 292, 296, 303, 303, 316, 319, 343, 343, 389, 389, 420, 481, 483, 483, 494, 494, 513, 533], "ζ = 3/4*": [40, 40, 56, 66, 66, 74, 82, 82, 89, 92, 92, 104, 105, 105, 114, 124, 124, 129, 149, 149, 154, 167, 167, 181, 192, 197, 197, 202, 202, 209, 236, 236, 242, 251, 251, 269, 271, 271, 283, 283, 300, 301, 301, 305, 318, 318, 318, 326, 339, 339, 371, 371, 424, 469, 486, 486, 497, 497, 517, 533], "ζ = 3/2": [55, 55, 62, 62, 70, 73, 83, 83, 87, 91, 91, 110, 123, 123, 126, 126, 135, 152, 154, 154, 167, 167, 169, 172, 179, 179, 184, 184, 185, 187, 222, 222, 234, 241, 241, 260, 270, 270, 280, 280, 301, 312, 312, 317, 323, 325, 325, 331, 346, 346, 360, 360, 435, 445, 494, 494, 496, 496, 525, 545]}}, "density_of_states": {"bin_width_cm-1": 40, "percent_of_modes": [2, 10, 13, 11, 10, 8, 11, 11, 8, 3, 1, 4, 6, 3], "percent_imaginary": 0.1}, "mean_frequency_cm-1": null, "zero_point_energy_meV_per_atom": null, "vibrational_entropy_J_per_K_mol_atoms": null, "isochoric_heat_capacity_J_per_K_mol_atoms": null}, "structure": {"cell": {"a": 10.253, "c": 11.95}, "sites": [["La", "18f", 0.0389, 0.2656, 0.2087], ["Bi", "3a", 0, 0, 0], ["Bi", "3b", 0, 0, 0.5], ["O", "18f", 0.028, 0.1879, 0.8713], ["O", "18f", 0.0287, 0.2192, 0.4045]], "relaxed_in": "r²SCAN", "starting_structure": "a calculated one from the Alexandria database"}, "ground_state": {"method": "r²SCAN", "program": "our DFT code", "energy_above_hull_meV_per_atom": 56, "magnetic_order": "none"}, "notes_on_the_results": {"notes": ["There are imaginary modes at 1 of the 4 wavevectors that were calculated. The lowest calculated mode is 35i cm⁻¹ at q = (0, 1/2, 1). It has 70% of its kinetic energy on O, 16% on La and 14% on Bi. O moves furthest. So the crystal would distort at 0 K, unless zero-point motion prevents it. Heat can make such a structure stable, which harmonic phonons can't show.", "The sums over the modes don't count as values, since they need every mode to be real. With every imaginary mode, which is 0.1% of all, taken as a real one of the same size, the sums over the zone give a mean frequency of 236 cm⁻¹, a zero-point energy of 43.8 meV per atom, and at 298 K an entropy of 28.3 and a heat capacity of 21.9 J/(K·mol of atoms). The lowest gap in the spectrum runs from 350 to 360 cm⁻¹.", "The remaining notes are on the crystal's structure and ground state.", "Without spin–orbit coupling, a wide gap in r²SCAN of an oxide of Bi is typically within about 10% of the measured edge of absorption."]}, "run_times": {"this_property": ["Our DFT code, r²SCAN single point (20 atoms, 4×4×4 k-mesh): 22 s on 4 vCPUs (AMD EPYC).", "Our DFT code, r²SCAN single point, 95 runs: from 15 s (20 atoms, 4×4×4 k-mesh) to 80 s (40 atoms, 32 k-points) on 16 vCPUs (AMD EPYC), summing to 73 min.", "Our DFT code, r²SCAN DFPT permittivity and Born charges with their ground state (20 atoms, 32 k-points, further k-points of its own for the field's response): 37 s on 4 vCPUs (AMD EPYC 9R45).", "phonopy, phonon spectrum and thermal properties from given force constants (20 atoms): 8 s on 4 vCPUs (Intel Xeon).", "phonopy, phonon density of states from given force constants (20 atoms): 2 s on 4 vCPUs (Intel Xeon).", "phonopy, phonon dispersion from given force constants (20 atoms): 2 s on 4 vCPUs (Intel Xeon).", "Together these used 20 vCPU-hours."]}}